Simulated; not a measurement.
{"formula": "C3H6ClN3", "space_group": "P2_1/c", "property": "band gap", "method": {"name": "HSE06, without phonons or spin–orbit coupling, but for the values that name the coupling", "program": "dft", "known_error": "In our tests on crystals of molecules or rare-gas atoms, HSE06's gap was 2 to 4.6 eV narrower than our G₀W₀'s and 3.8 narrower than one measured band gap, though 0.3 above one edge of absorption."}, "notes": ["Coordinates of k are in the reciprocal axes of the conventional cell."], "values": {"band_gap_eV": 5.78, "gap_type": "indirect", "valence_top_at": "Γ", "conduction_bottom_at": "zone-boundary point k = (0, 0.5, 0)", "least_direct_gap_eV": 5.88, "least_direct_gap_at": "zone-boundary point k = (0, 0.5, 0)", "band_gap_with_spin_orbit_eV": 5.78}, "structure": {"cell": {"a": 9.33, "b": 4.854, "c": 13.991, "beta": 123.04}, "sites": [["C", "4e", 0.0631, 0.1734, 0.4294], ["C", "4e", 0.0828, 0.5394, 0.874], ["C", "4e", 0.3325, 0.0317, 0.5338], ["H", "4e", 0.0086, 0.136, 0.7061], ["H", "4e", 0.046, 0.7033, 0.59], ["H", "4e", 0.2708, 0.1895, 0.1795], ["H", "4e", 0.3037, 0.7748, 0.9171], ["H", "4e", 0.3699, 0.0028, 0.1347], ["H", "4e", 0.4649, 0.4867, 0.102], ["N", "4e", 0.2204, 0.2128, 0.5284], ["N", "4e", 0.2502, 0.6223, 0.9404], ["N", "4e", 0.2532, 0.0858, 0.1098], ["Cl", "4e", 0.3587, 0.0439, 0.8292]], "relaxed_in": "r²SCAN+rVV10", "starting_structure": "a measured one from the Crystallography Open Database"}, "ground_state": {"method": "r²SCAN+rVV10", "program": "dft", "energy_above_hull_meV_per_atom": 250, "band_gap_eV": 4.8, "magnetic_order": "none"}, "notes_on_the_results": {"notes": ["Spin–orbit coupling doesn't change the gap in r²SCAN on this structure, and so is taken not to change HSE06's."]}, "run_times": {"this_property": ["HSE06 single point with band energies (52 atoms, 12 k-points, bands at 8 k-points): 31 s on 16 vCPUs (AMD EPYC).", "r²SCAN single point, 2 runs (52 atoms): 9 s (24 k-points) and 12 s (84 k-points) on 16 vCPUs (AMD EPYC).", "r²SCAN single point with band energies, 3 runs (52 atoms, 24 k-points): from 12 s (bands at 15 k-points) to 19 s (bands at 61 k-points) on 16 vCPUs (AMD EPYC), summing to 45 s.", "r²SCAN+SOC single point with band energies (52 atoms, 24 k-points, with a search for the band edges over many further k-points): 24 s on 16 vCPUs (AMD EPYC).", "Together these used 32 vCPU-minutes.", "Of these, the runs added for a study of the band edges with spin–orbit coupling (methods run: r²SCAN, r²SCAN+SOC) used 24 vCPU-minutes.", "A calculation may also rest on runs that weren't added for it."]}}